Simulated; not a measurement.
{"formula": "CrFeIr", "space_group": "P-6m2", "property": "magnetic ground state among collinear orders", "method": {"name": "r²SCAN", "program": "dft", "known_error": "On metals of V to Ni other than oxides and halides in our tests, it told rightly whether a magnet has a net moment or is an antiferromagnet in 82 of 96, made strong magnets' net moments 14% too large on average, and gave moments to 13 of 22 that have no magnetic order. Its competing phases and elements may have used any of our builds. Put on one zero, their energies agreed within 0.13 meV per atom in nine of ten, but about one magnetic run in fifty ended in another state."}, "notes": ["The moments are spins alone, and a site's is that within a sphere whose radius is about 0.4 of its atom's shortest bond.", "The values with spin–orbit coupling rest on a further run, with no atom moved and the spins started along c. All the others leave it out.", "r²SCAN puts the magnetic metals Cr, Fe and Co too low in energy beside many of their compounds, so one that has been made can seem unstable, most of all where that element is among its competing phases.", "Plain r²SCAN's moments in the antiferromagnetic metals that we tested were about right where the measured ones are large, but 1 to 2 μB too high where those are about 2 μB or less. Plain r²SCAN also gives moments, small or large, to many metals that have no magnetic order.", "r²SCAN's large moments on Cr made several metals' volumes over 5% too large in our tests."], "caution": "Some of these results are doubtful; see the notes after them.", "structure": {"cell": {"a": 4.137, "c": 2.636}, "sites": [["Cr", "1a", 0, 0, 0], ["Fe", "1c", "1/3", "2/3", 0], ["Ir", "1f", "2/3", "1/3", 0.5]], "relaxed_in": "r²SCAN", "starting_structure": "a calculated one from the Alexandria database"}, "values": {"magnetic_order": "antiferromagnetic", "kind_of_order_is_decided_in_this_method": true, "net_moment_μB_per_formula_unit": 0.0, "site_moments_μB": {"Cr": [2.52, -2.52], "Fe": [2.84, -2.84]}, "with_spin_orbit": {"sizes_of_spin_moments_μB": {"Cr": 2.51, "Fe": 2.83}}, "without_it_on_the_same_k_points": {"sizes_of_spin_moments_μB": {"Cr": 2.52, "Fe": 2.84}}, "list_of_orders": [{"order": "the ground state's order (spins opposed in all of the Cr–Fe pairs at 2.37 Å and all of the Cr–Cr pairs at 2.68 Å)", "energy_meV_per_magnetic_atom": -122}, {"order": "spins opposed in all of the Cr–Fe pairs at 2.37 Å and half of the Cr–Cr pairs at 2.68 Å", "energy_meV_per_magnetic_atom": -55}, {"order": "Cr opposed to Fe (spins opposed in all of the Cr–Fe pairs at 2.37 Å and none of the Cr–Cr pairs at 2.68 Å)", "energy_meV_per_magnetic_atom": 0}]}, "ground_state": {"method": "r²SCAN", "program": "dft", "energy_above_hull_meV_per_atom": 88}, "notes_on_the_results": {"notes": ["By their coarse meshes of k-points, the list's energies can be several meV off.", "Spins are opposed in all of the Cr–Fe pairs at 2.39 Å and in all of the Cr–Cr pairs at 2.64 Å.", "This is the lowest state found from 11 collinear starts. The list's distances and energies, per Cr or Fe atom, are from rougher runs with fewer k-points, on the structure relaxed from parallel spins. With the two compared states relaxed and with the full k-points, this state lies 132 meV per Cr or Fe atom below the state that parallel spins led to. Some spins of a parallel start turned over by themselves, so there is no relaxed parallel state to compare with. The list leaves out further states, from +179 up."]}}